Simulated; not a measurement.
{"formula": "Y2C", "space_group": "Cmcm", "property": "a calculation that gave no result", "of": {"calculation": "the spins' linear response", "settings": {"transition": "Curie", "functional": "r2SCAN"}}, "method": {"name": "the spins' linear response, for the crystal as relaxed in r²SCAN", "program": "dft"}, "notes": ["The remaining notes are on the crystal's structure and ground state.", "r²SCAN can give a metal moments that are too large, or that the real one lacks, and can choose the wrong order."], "structure": {"cell": {"a": 3.572, "b": 15.439, "c": 5.138}, "sites": [["Y", "4c", 0, 0.0828, 0.25], ["Y", "4c", 0, 0.3, 0.25], ["C", "4c", 0, 0.6871, 0.25]], "relaxed_in": "r²SCAN", "starting_structure": "a calculated one from the Alexandria database"}, "ground_state": {"method": "r²SCAN", "program": "dft", "energy_above_hull_meV_per_atom": 84, "magnetic_order": "ferromagnetic", "kind_of_order_is_decided_in_this_method": false}, "notes_on_the_results": {"notes": ["The calculation in r²SCAN gave no ordering temperature. In this calculation the order doesn't hold, since some of its spins turn over or die, so there are no values.", "The remaining notes are on the crystal's structure and ground state.", "The crystal lies 84 meV per atom above another structure of this formula, a measured one (COD 1531888) in space group R-3m."]}, "run_times": {"this_calculation": ["r²SCAN single point (6 atoms, 144 k-points, spin-polarised, light settings): 18 s on 4 vCPUs (Intel Xeon)."]}}